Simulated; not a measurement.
{"formula": "MgPdCuIn", "space_group": "F-43m", "property": "plasma frequency and Fermi velocity", "method": {"name": "r²SCAN", "program": "The DFT code and BoltzTraP2 26.3.1", "known_error": "In our tests on 28 metals, its plasma frequencies missed the measured ones by 13% in the median and were mostly too high, most of all in the magnets Fe and FeSn, at 1.7 and 2.6 times the measured."}, "notes": ["BoltzTraP2 interpolated the bands from 120 irreducible k-points. The sums over the Fermi surface are at 300 K, without spin–orbit coupling. The plasma frequency is Drude's, unscreened. All electrons are taken to have one mean free path λ, which isn't calculated. Correlations that make electrons heavier are left out."], "values": {"plasma_frequency_eV": 8.2, "rms_fermi_velocity_1e5_m_per_s": 12.1, "resistivity_times_mean_free_path_1e-16_ohm_m2": 8.9}, "structure": {"cell": {"a": 6.373}, "sites": [["Mg", "4a", 0, 0, 0], ["Pd", "4c", 0.25, 0.25, 0.25], ["Cu", "4d", 0.75, 0.75, 0.75], ["In", "4b", 0.5, 0.5, 0.5]], "relaxed_in": "r²SCAN", "starting_structure": "a calculated one from the Open Quantum Materials Database"}, "ground_state": {"method": "r²SCAN", "program": "dft", "energy_above_hull_meV_per_atom": 32, "magnetic_order": "none"}, "notes_on_the_results": {"notes": ["On their own k-mesh, these sums have 0.28 states per eV and atom at the Fermi level."]}, "run_times": {"this_property": ["r²SCAN single point with band energies, 3 runs (4 atoms, 9×9×9 k-mesh): from 9 s (bands at 47 k-points) to 29 s (bands at 320 k-points) on 4 vCPUs (AMD EPYC), summing to 47 s.", "BoltzTraP2, band interpolation and Boltzmann transport, 2 runs (4 atoms, 3 bands): 6 s (120 irreducible k-points) and 7 s (47 irreducible k-points) on 4 vCPUs (AMD EPYC).", "Together these used 4.0 vCPU-minutes."]}}